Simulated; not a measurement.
{"formula": "SrCa7Mn6Ti2O22", "space_group": "P1", "property": "relaxed structure and formation energy", "method": {"name": "r²SCAN+U (U = 1.7 eV on Mn and 1.4 eV on Ti)", "program": "dft", "known_error": "On oxides and halides with a U in our tests, it missed measured formation enthalpies by 0.03 eV per atom and volumes by 1% on average. Its competing phases and elements may have used any of our builds. Put on one zero, their energies agreed within 0.13 meV per atom in nine of ten, but about one magnetic run in fifty ended in another state."}, "notes": ["DFT took every step of the relaxation. No distortion of lower symmetry was looked for, except any that an order of spins or orbitals brings, so the crystal may be unstable against one.", "The hull is built from a list of measured and predicted phases of these elements, in the same method. Most of those were relaxed by a learned potential and then loosely by DFT, which in a few left the potential's cell as it was.", "The energies of the metals with a U, and of O₂, F₂ and Cl₂, each have a shift that is fitted to measured formation enthalpies.", "The states at the Fermi level are averaged over about 0.1 eV.", "A label such as Ca1 counts that element's sites, in the structure's order.", "The formation energy is relative to fcc Sr (ferromagnetic in r²SCAN, unlike the real metal; the moments lower that metal by about 8 meV per Sr atom), fcc Ca, Mn's fitted energy, Ti's fitted energy and O₂'s fitted energy.", "r²SCAN+U can choose the wrong magnetic order, or give one to a crystal that really has none."], "caution": "Some of these results are doubtful; see the notes after them.", "structure": {"cell": {"a": 7.67, "b": 7.564, "c": 7.545, "alpha": 90.22, "beta": 90.22, "gamma": 90.34}, "sites": [["Sr", "1a", -0.0038, 0.0036, 0.0122], ["Ca", "1a", -0.0026, 0.4843, 0.9875], ["Ca", "1a", 0.5109, -0.0203, 1.0067], ["Ca", "1a", 0.5162, 0.4659, 1.0069], ["Ca", "1a", 0.4704, 0.0331, 0.4951], ["Ca", "1a", 0.4741, 0.5076, 0.4968], ["Ca", "1a", 0.9523, 0.015, 0.5098], ["Ca", "1a", 0.9673, 0.4998, 0.4898], ["Mn", "1a", 0.2281, 0.2504, 0.7441], ["Mn", "1a", 0.2415, 0.2524, 0.2477], ["Mn", "1a", 0.7292, 0.2488, 0.2515], ["Mn", "1a", 0.7298, 0.7413, 0.7511], ["Mn", "1a", 0.7425, 0.7435, 0.2507], ["Mn", "1a", 0.7364, 0.2474, 0.7463], ["Ti", "1a", 0.235, 0.7467, 0.2514], ["Ti", "1a", 0.2603, 0.743, 0.7579], ["O", "1a", 0.1936, 0.2073, 0.4926], ["O", "1a", 0.2749, 0.7751, 0.5027], ["O", "1a", 0.1851, 0.5042, 0.7093], ["O", "1a", 0.1888, 0.4965, 0.2763], ["O", "1a", 0.172, 0.7286, 0.9924], ["O", "1a", 0.2441, 0.2919, -0.0047], ["O", "1a", 0.2697, 0.0023, 0.2128], ["O", "1a", 0.2577, 0.9983, 0.7781], ["O", "1a", 0.4793, 0.7005, 0.8053], ["O", "1a", 0.4882, 0.7085, 0.2143], ["O", "1a", 0.4818, 0.282, 0.7144], ["O", "1a", 0.4865, 0.294, 0.2848], ["O", "1a", 0.7688, 0.7818, 0.9998], ["O", "1a", 0.7087, 0.991, 0.7112], ["O", "1a", 0.7107, 0.2149, 0.0001], ["O", "1a", 0.7063, -0.0048, 0.283], ["O", "1a", 0.7817, 0.2676, 0.4946], ["O", "1a", 0.7199, 0.6982, 0.5011], ["O", "1a", 0.7903, 0.4932, 0.2127], ["O", "1a", 0.7771, 0.4969, 0.7808], ["O", "1a", 0.9836, 0.7888, 0.2962], ["O", "1a", 0.983, 0.2146, 0.7722]], "relaxed_in": "r²SCAN+U (U = 1.7 eV on Mn and 1.4 eV on Ti)", "before_relaxation": {"source": "a calculated one from the Materials Project", "space_group": "P1", "cell": {"a": 7.671, "b": 7.705, "c": 7.768, "alpha": 90.49, "beta": 90.06, "gamma": 90.02}, "sites": [["Sr", "1a", 0, 0, 0], ["Ca", "1a", 0.0033, 0.4912, 0.9949], ["Ca", "1a", 0.5017, 0.0075, 0.999], ["Ca", "1a", 0.5107, 0.492, 0.9986], ["Ca", "1a", 0.5149, 0.0137, 0.4999], ["Ca", "1a", 0.5407, 0.4945, 0.4977], ["Ca", "1a", 0.9856, 0.0013, 0.5018], ["Ca", "1a", 0.9871, 0.495, 0.4977], ["Mn", "1a", 0.2305, 0.2503, 0.7408], ["Mn", "1a", 0.2449, 0.2533, 0.2539], ["Mn", "1a", 0.7287, 0.251, 0.2489], ["Mn", "1a", 0.7345, 0.7478, 0.7491], ["Mn", "1a", 0.7397, 0.7472, 0.2479], ["Mn", "1a", 0.7422, 0.2502, 0.7486], ["Ti", "1a", 0.2306, 0.744, 0.256], ["Ti", "1a", 0.2562, 0.7392, 0.7394], ["O", "1a", 0.1734, 0.2408, 0.4862], ["O", "1a", 0.1738, 0.7537, 0.504], ["O", "1a", 0.1819, 0.5006, 0.7414], ["O", "1a", 0.1835, 0.4943, 0.2511], ["O", "1a", 0.2325, 0.739, 0.9882], ["O", "1a", 0.2437, 0.2583, 0.0053], ["O", "1a", 0.2516, 0.0007, 0.245], ["O", "1a", 0.2537, 0.9943, 0.7463], ["O", "1a", 0.4798, 0.7033, 0.7066], ["O", "1a", 0.4804, 0.714, 0.277], ["O", "1a", 0.4848, 0.282, 0.7152], ["O", "1a", 0.4859, 0.2865, 0.2848], ["O", "1a", 0.6997, 0.7495, 0.9963], ["O", "1a", 0.7087, 0.9968, 0.7467], ["O", "1a", 0.7121, 0.2485, 0.0014], ["O", "1a", 0.7125, 0.0029, 0.2499], ["O", "1a", 0.7726, 0.2465, 0.4938], ["O", "1a", 0.7741, 0.75, 0.5017], ["O", "1a", 0.7816, 0.4924, 0.2438], ["O", "1a", 0.7837, 0.5023, 0.7536], ["O", "1a", 0.9801, 0.776, 0.219], ["O", "1a", 0.9845, 0.2127, 0.7741]]}}, "values": {"formation_energy_eV_per_atom": -2.763, "energy_above_hull_meV_per_atom": 82, "band_gap_eV": 0.0, "states_at_fermi_level_per_eV_per_atom": 0.04, "unenhanced_sommerfeld_coefficient_mJ_per_K2_per_mol_of_atoms": 0.1, "density_g_per_cm3": 4.35, "volume_Å3_per_atom": 11.52, "magnetic_order": "ferrimagnetic", "kind_of_order_is_decided_in_this_method": true, "net_moment_μB_per_formula_unit": 14.0, "dimensions_of_bonding": 3, "is_polar": true, "nearest_neighbours_Å": {"Ti–O": 1.75, "Mn–O": 1.88, "Ca–O": 2.26, "Sr–O": 2.41}, "neighbours": {"Sr": "9 O at 2.41 to 3.03 Å [1 more O at 3.16 Å]", "Ca1": "9 O at 2.28 to 2.99 Å [1 more O at 3.27 Å]", "Ca2": "12 O (8 at 2.34 to 2.70 and 4 at 3.14 to 3.21 Å) and 3 Mn (2 at 3.13 and 1 at 3.20 Å)", "Ca3 and Ca7": "8 O at 2.26 to 2.82 Å [1 more O at 3.04 to 3.07 Å]", "Ca4 and Ca5": "9 O at 2.27 to 2.98 Å [more O from 3.12 Å]", "Ca6": "9 O (6 at 2.32 to 2.55 and 3 at 2.98 to 3.09 Å) and 1 Mn at 3.01 Å [1 more O at 3.32 Å]", "Mn1, Mn5 and Mn6": "6 O at 1.91 to 1.99 Å [MnO₆ octahedron, angles 86 to 93°]", "Mn2, Mn3 and Mn4": "5 O at 1.88 to 1.99 Å [MnO₅ square pyramid]", "Ti1": "6 O at 1.93 to 2.02 Å [TiO₆ octahedron, angles 87 to 95°]", "Ti2": "5 O at 1.75 to 1.95 Å [TiO₅ square pyramid]", "O1 and O18": "2 Mn at 1.91 to 1.94 Å (153 to 159° apart) and 3 Ca (2 at 2.35 to 2.51 and 1 at 2.82 to 2.98 Å)", "O2": "2 Ti at 1.93 and 1.95 Å (162° apart) and 4 Ca (2 at 2.46 to 2.54 and 2 at 3.08 to 3.14 Å)", "O3, O4 and O9": "1 Ti at 1.75 to 1.93 Å, 1 Mn at 1.90 to 1.99 Å (Ti–O–Mn 147 to 154°) and 3 Ca at 2.35 to 2.74 Å", "O5": "2 Ti at 1.90 and 2.02 Å (145° apart), 1 Ca at 2.28 Å and 1 Sr at 2.49 Å", "O6 and O15": "2 Mn at 1.92 to 1.94 Å (161 to 162° apart), 3 Ca (2 at 2.34 to 2.46 and 1 at 2.99 to 3.14 Å) and 1 Sr at 2.72 to 2.89 Å", "O7 and O21": "1 Mn at 1.91 to 1.92 Å, 1 Ti at 1.97 to 1.99 Å (Mn–O–Ti 152 to 158°), 2 Ca at 2.36 to 2.64 Å and 1 Sr at 2.58 to 2.70 Å", "O8": "1 Ti at 1.94 Å, 1 Mn at 1.94 Å (Ti–O–Mn 166°), 3 Ca (1 at 2.60, 1 at 2.70 and 1 at 3.09 Å) and 1 Sr at 2.68 Å", "O10": "1 Mn at 1.98 Å, 1 Ti at 1.99 Å (Mn–O–Ti 157°) and 3 Ca (1 at 2.42, 1 at 2.59 and 1 at 2.62 Å)", "O11, O12, O14 and O19": "2 Mn at 1.91 to 1.99 Å (150 to 160° apart) and 3 Ca at 2.27 to 2.70 Å", "O13": "2 Mn at 1.92 and 1.93 Å (157° apart), 1 Sr at 2.41 Å and 2 Ca at 2.49 and 2.86 Å", "O16": "2 Mn at 1.94 Å (160° apart), 3 Ca (1 at 2.44, 1 at 2.55 and 1 at 2.57 Å) and 1 Sr at 3.03 Å", "O17": "2 Mn at 1.88 and 1.94 Å (156° apart) and 4 Ca (2 at 2.26 to 2.32 and 2 at 2.97 to 2.98 Å)", "O20": "2 Mn at 1.90 and 1.93 Å (155° apart) and 3 Ca (1 at 2.30 and 2 at 2.64 Å)", "O22": "2 Mn at 1.91 and 1.92 Å (160° apart), 1 Sr at 2.42 Å and 2 Ca at 2.49 and 2.60 Å"}, "shortest_distances_of_other_pairs_Å": {"Ca–Mn": 2.97, "Ca–Ti": 3.13, "Sr–Mn": 3.18, "Sr–Ti": 3.23, "Ca–Ca": 3.59, "Mn–Ti": 3.6, "Sr–Ca": 3.64, "Ti–Ti": 3.73, "Mn–Mn": 3.73}, "lowest_mixture_of_other_formulas": [{"formula": "CaMn2O4", "space_group": "Pbcm", "share_of_atoms": 0.368, "formation_energy_eV_per_atom": -2.469}, {"formula": "Ca2MnO4", "space_group": "I4_1/acd", "share_of_atoms": 0.368, "formation_energy_eV_per_atom": -2.784, "structure_is_from": "the Materials Project"}, {"formula": "CaTiO3", "space_group": "Pnma", "share_of_atoms": 0.132, "formation_energy_eV_per_atom": -3.455, "structure_is_from": "the Materials Project"}, {"formula": "SrTiO3", "space_group": "I4/mcm", "share_of_atoms": 0.132, "formation_energy_eV_per_atom": -3.459, "structure_is_from": "the Materials Project"}], "energy_above_that_mixture_meV_per_atom": 82}, "notes_on_the_results": {"notes": ["The crystal's relaxation moved far from the starting structure.", "Through its 9 O, Sr shares faces with 3 Ca, 2 Mn and 1 Ti, edges with 3 Ca, 3 Mn and 1 Ti, and corners with 6 Ca and 1 Mn. Through its 8 to 12 O, each Ca shares faces with 0 to 2 Sr, 0 to 5 Ca, 0 to 6 Mn and 0 to 2 Ti, edges with 0 to 2 Sr, 0 to 6 Ca, 0 to 6 Mn and 0 to 2 Ti, and corners with 0 to 3 Sr, 4 to 11 Ca, 0 to 2 Mn and 0 to 2 Ti. Through its 5 to 6 O, each Mn shares faces with 0 to 1 Sr and 1 to 5 Ca, edges with 0 to 1 Sr and 2 to 5 Ca, and corners with 0 to 1 Sr, 0 to 1 Ca, 3 to 6 Mn (Mn–O–Mn 150 to 162°) and 0 to 2 Ti. Through its 6 O, Ti1 shares faces with 1 Sr and 2 Ca, edges with 4 Ca, and corners with 1 Ca, 4 Mn and 2 Ti (Ti–O–Ti 145 to 162°). Through its 5 O, Ti2 shares faces with 2 Ca, edges with 1 Sr and 3 Ca, and corners with 2 Ca, 3 Mn and 2 Ti (Ti–O–Ti 145 to 162°).", "Started from a learned potential's guess instead, DFT ends with 23 of the 38 atoms over 0.15 Å from the places that are given, by up to 0.79 Å for O. That is 15 meV lower for all 38 atoms together.", "No other structure of this formula was found to lie lower.", "Against the structure on which the magnetic orders were first compared, the lowest one's relaxation shifts atoms by up to 0.08 Å.", "Occupations of the d shells' natural orbitals, out of 1 for each spin, with U = 1.7 eV on Mn and 1.4 eV on Ti: Mn1, majority 0.99 × 3, 0.65, 0.46 and minority 0.28, 0.26, 0.13, 0.12, 0.11; Mn2, majority 0.99 × 3, 0.92, 0.43 and minority 0.26, 0.21, 0.11 × 2, 0.10; Mn3, majority 0.99 × 3, 0.91, 0.51 and minority 0.24, 0.20, 0.11, 0.10 × 2; Mn4, majority 0.99 × 3, 0.93, 0.54 and minority 0.24, 0.14, 0.11, 0.09 × 2. Other sites are left out.", "The electrons with a U may settle in several states, and this is the lowest that a search found in this cell.", "The crystal comes out as a metal with its U, which suits insulators: a U favours moments, and an order of charges or orbitals that would open a gap can be missed."]}, "run_times": {"relaxation_and_ground_state": ["The learned potential PET-OMat, first guess at the structure, which DFT may not use (38 atoms): 13 s on 4 vCPUs (Intel Xeon).", "r²SCAN+U single point, 149 runs (spin-polarised): from 26 s (38 atoms, 16 k-points, light settings) to 17 min (76 atoms, 100 k-points) on 16 vCPUs, summing to 8.2 h.", "r²SCAN+U search for the lowest filling of the orbitals, 3 runs (38 atoms, 8 k-points, spin-polarised, light settings): 88 s to 2.5 min each on 4 vCPUs (Intel Xeon), summing to 5.5 min.", "r²SCAN+U search for the lowest filling of the orbitals (38 atoms, 8 k-points, spin-polarised, light settings): 19 s on 16 vCPUs (AMD EPYC).", "r²SCAN+U relaxation, 22 runs (spin-polarised): from 3.3 min (38 atoms, 36 k-points, 8 steps) to 31 min (76 atoms, 100 k-points, 6 steps) on 16 vCPUs (Intel Xeon), summing to 4.2 h.", "r²SCAN+U single point (38 atoms, 54 k-points, spin-polarised, light settings): 3.2 min on 16 vCPUs (Intel Xeon).", "r²SCAN+U single point with band energies, 3 runs (38 atoms, 200 k-points, spin-polarised): from 5.6 min (bands at 15 k-points) to 15 min (bands at 294 k-points) on 16 vCPUs (Intel Xeon), summing to 27 min.", "Together these used 206 vCPU-hours."]}}